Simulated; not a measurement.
{"formula": "Zr2BiSb", "space_group": "P6_3/mmc", "property": "Bader charges", "method": {"name": "r²SCAN+rVV10, with Bader's analysis of the density", "program": "our DFT code", "known_error": "In our tests on over 100 crystals, our DFT code's and VASP's mean charges of an element differed by 0.01 e in the median, and by about 0.3 e at most, in perchlorates, where our DFT code's match a calculation with all the electrons."}, "notes": ["A Bader charge is not an oxidation state: in a salt it's usually smaller, and in an alloy it also counts how the atoms share the space.", "Our own script averages the atoms' charges, and gives any maximum of the density on a bond between two like atoms of a non-metal or metalloid to those atoms.", "Electrons between the atoms, as in an electride, count as an atom's unless the density has a maximum there.", "The values leave out spin–orbit coupling."], "values": {"mean_charges_e": {"Zr": 1.42, "Bi": -1.24, "Sb": -1.6}, "mean_basin_volumes_Å3": {"Zr": 16.7, "Bi": 35.6, "Sb": 33.1}}, "structure": {"cell": {"a": 4.147, "c": 13.692}, "sites": [["Zr", "4f", "1/3", "2/3", 0.6137], ["Bi", "2c", "1/3", "2/3", 0.25], ["Sb", "2a", 0, 0, 0]], "relaxed_in": "r²SCAN+rVV10", "starting_structure": "a calculated one from the Alexandria database"}, "ground_state": {"method": "r²SCAN+rVV10", "program": "our DFT code", "energy_above_hull_meV_per_atom": 39, "magnetic_order": "none"}, "run_times": {"this_property": ["Our DFT code, r²SCAN+rVV10 single point with Bader charges (8 atoms, 576 k-points): 22 s on 4 vCPUs (AMD EPYC)."]}}